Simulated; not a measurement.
{"series": "the step X–H → bare X + H on a nearby anion (X is the site's own atom), at the dangling bonds in a stack of Si₂N₂O on Si(001)", "what_changes": "the site", "about": "These values are gathered from the members' own records, and the series may have further members that aren't given here. A pair of members is compared in the methods that have both. The methods disagree on it if two put it in opposite orders, each by more than any stated margin, and it's otherwise too close to tell if one is within that margin. Signs are counted likewise. A percentage is null where the mean size is within the margin. Agreement between methods doesn't show that they're right.", "quantities": [{"quantity": "the barrier from the start, in eV", "methods_and_checks": ["Plane-wave PAW DFT, with waves that fade out about a cutoff of 510 eV and end at 561, the one k-point (¼, ¼, ¼) and 0.01 eV of Gaussian smearing. A learned potential proposed each route, and r²SCAN and HSE06 each relaxed its ends and its elastic band, unless a member's note says otherwise. The other hybrids are single points on HSE06's path, and the other functionals on r²SCAN's. Each member has its own lowest route, so the partner atoms can differ, as well as what the series changes. A route has a start and an end. Each is this route's own local minimum, with the reactants or the products side by side, and their lowest form can lie well under it. Against 10 measured activation energies of H₂'s reaction with dangling bonds and of the H's loss, with zero-point terms, HSE06 was 0.35 eV off on average (16% of their size). That missed our marks, but beat predicting no change between like cases. The others' mean misses were: HISS 0.36 eV (17%), r²SCAN 0.39 eV (18%). At the Si and Ge of a channel, its barriers counted from H₂ in the gas were on average 0.33 eV too low (21%), and its energies to free an H atom 0.48 eV too high (18%). Some of the measured barriers count from H₂ dissolved in the oxide, which could move that first error by 0.1 eV (6%) either way. Those are all in Si, SiGe, SiC or SiO₂, and no other material's, passivant's or step's energy was checked."], "members": [{"member": "a dangling bond on N, backed by two Si, at H170, 4.6 Å into the amorphous Si₂N₂O from interface 1, Si(001) under Si₂N₂O", "HSE06": 2.79, "HISS": 3.02, "r²SCAN": 2.74, "RPBE": 2.56}, {"member": "a dangling bond on Si, backed by three Si, at H120, 1.0 Å into the Si from interface 2, Si(001) under Si₂N₂O", "HSE06": 2.6, "HISS": 2.83, "r²SCAN": 2.68, "RPBE": 2.47}, {"member": "a dangling bond on Si, backed by two N and one O, at H176, 3.4 Å into the amorphous Si₂N₂O from interface 2, Si(001) under Si₂N₂O"}]}, {"quantity": "the reverse barrier, in eV", "methods_and_checks": ["Plane-wave PAW DFT, with waves that fade out about a cutoff of 510 eV and end at 561, the one k-point (¼, ¼, ¼) and 0.01 eV of Gaussian smearing. A learned potential proposed each route, and r²SCAN and HSE06 each relaxed its ends and its elastic band, unless a member's note says otherwise. The other hybrids are single points on HSE06's path, and the other functionals on r²SCAN's. Each member has its own lowest route, so the partner atoms can differ, as well as what the series changes. A route has a start and an end. Each is this route's own local minimum, with the reactants or the products side by side, and their lowest form can lie well under it. Against 10 measured activation energies of H₂'s reaction with dangling bonds and of the H's loss, with zero-point terms, HSE06 was 0.35 eV off on average (16% of their size). That missed our marks, but beat predicting no change between like cases. The others' mean misses were: HISS 0.36 eV (17%), r²SCAN 0.39 eV (18%). At the Si and Ge of a channel, its barriers counted from H₂ in the gas were on average 0.33 eV too low (21%), and its energies to free an H atom 0.48 eV too high (18%). Some of the measured barriers count from H₂ dissolved in the oxide, which could move that first error by 0.1 eV (6%) either way. Those are all in Si, SiGe, SiC or SiO₂, and no other material's, passivant's or step's energy was checked."], "members": [{"member": "a dangling bond on N, backed by two Si, at H170, 4.6 Å into the amorphous Si₂N₂O from interface 1, Si(001) under Si₂N₂O", "HSE06": 0.82, "HISS": 0.97, "r²SCAN": 0.78, "RPBE": 0.66}, {"member": "a dangling bond on Si, backed by three Si, at H120, 1.0 Å into the Si from interface 2, Si(001) under Si₂N₂O", "HSE06": 1.3, "HISS": 1.34, "r²SCAN": 1.33, "RPBE": 1.31}, {"member": "a dangling bond on Si, backed by two N and one O, at H176, 3.4 Å into the amorphous Si₂N₂O from interface 2, Si(001) under Si₂N₂O", "HSE06": 0.36, "HISS": 0.39, "r²SCAN": 0.35, "RPBE": 0.36}], "agreement": {"margin": 0.05, "all methods": {"on_each_member's_sign": {"agree": 3, "disagree": 0}, "on_each_pair's_order": {"agree": 3, "disagree": 0}}, "HISS against HSE06": {"on_each_member's_sign": {"agree": 3, "disagree": 0}, "on_each_pair's_order": {"agree": 3, "disagree": 0}, "mean_difference": 0.0733, "mean_absolute_difference_as_percent_of_the_mean_size": 8.9, "mean_absolute_difference_in_changes_between_members_as_percent_of_their_mean_size": 12.8}, "r²SCAN against HSE06": {"on_each_member's_sign": {"agree": 3, "disagree": 0}, "on_each_pair's_order": {"agree": 3, "disagree": 0}, "mean_difference": -0.00667, "mean_absolute_difference_as_percent_of_the_mean_size": 3.2, "mean_absolute_difference_in_changes_between_members_as_percent_of_their_mean_size": 7.4}, "RPBE against HSE06": {"on_each_member's_sign": {"agree": 3, "disagree": 0}, "on_each_pair's_order": {"agree": 3, "disagree": 0}, "mean_difference": -0.05, "mean_absolute_difference_as_percent_of_the_mean_size": 6.9, "mean_absolute_difference_in_changes_between_members_as_percent_of_their_mean_size": 18.1}}}, {"quantity": "the reaction energy, in eV", "methods_and_checks": ["Plane-wave PAW DFT, with waves that fade out about a cutoff of 510 eV and end at 561, the one k-point (¼, ¼, ¼) and 0.01 eV of Gaussian smearing. A learned potential proposed each route, and r²SCAN and HSE06 each relaxed its ends and its elastic band, unless a member's note says otherwise. The other hybrids are single points on HSE06's path, and the other functionals on r²SCAN's. Each member has its own lowest route, so the partner atoms can differ, as well as what the series changes. A route has a start and an end. Each is this route's own local minimum, with the reactants or the products side by side, and their lowest form can lie well under it. Against 10 measured activation energies of H₂'s reaction with dangling bonds and of the H's loss, with zero-point terms, HSE06 was 0.35 eV off on average (16% of their size). That missed our marks, but beat predicting no change between like cases. The others' mean misses were: HISS 0.36 eV (17%), r²SCAN 0.39 eV (18%). At the Si and Ge of a channel, its barriers counted from H₂ in the gas were on average 0.33 eV too low (21%), and its energies to free an H atom 0.48 eV too high (18%). Some of the measured barriers count from H₂ dissolved in the oxide, which could move that first error by 0.1 eV (6%) either way. Those are all in Si, SiGe, SiC or SiO₂, and no other material's, passivant's or step's energy was checked."], "members": [{"member": "a dangling bond on N, backed by two Si, at H170, 4.6 Å into the amorphous Si₂N₂O from interface 1, Si(001) under Si₂N₂O", "HSE06": 1.98, "HISS": 2.06, "r²SCAN": 1.96, "RPBE": 1.9}, {"member": "a dangling bond on Si, backed by three Si, at H120, 1.0 Å into the Si from interface 2, Si(001) under Si₂N₂O", "HSE06": 1.3, "HISS": 1.49, "r²SCAN": 1.34, "RPBE": 1.16}, {"member": "a dangling bond on Si, backed by two N and one O, at H176, 3.4 Å into the amorphous Si₂N₂O from interface 2, Si(001) under Si₂N₂O", "HSE06": 2.58, "HISS": 2.89, "r²SCAN": 2.62, "RPBE": 2.21}], "agreement": {"margin": 0.05, "all methods": {"on_each_member's_sign": {"agree": 3, "disagree": 0}, "on_each_pair's_order": {"agree": 3, "disagree": 0}}, "HISS against HSE06": {"on_each_member's_sign": {"agree": 3, "disagree": 0}, "on_each_pair's_order": {"agree": 3, "disagree": 0}, "mean_difference": 0.193, "mean_absolute_difference_as_percent_of_the_mean_size": 9.9, "mean_absolute_difference_in_changes_between_members_as_percent_of_their_mean_size": 18.0}, "r²SCAN against HSE06": {"on_each_member's_sign": {"agree": 3, "disagree": 0}, "on_each_pair's_order": {"agree": 3, "disagree": 0}, "mean_difference": 0.02, "mean_absolute_difference_as_percent_of_the_mean_size": 1.7, "mean_absolute_difference_in_changes_between_members_as_percent_of_their_mean_size": 4.7}, "RPBE against HSE06": {"on_each_member's_sign": {"agree": 3, "disagree": 0}, "on_each_pair's_order": {"agree": 3, "disagree": 0}, "mean_difference": -0.197, "mean_absolute_difference_as_percent_of_the_mean_size": 10.1, "mean_absolute_difference_in_changes_between_members_as_percent_of_their_mean_size": 22.7}}}, {"quantity": "the top's height over the separated reactants, with the site neutral, any molecule in the gas and any carrier at the band edge of Si, in eV", "methods_and_checks": ["Plane-wave PAW DFT, with waves that fade out about a cutoff of 510 eV and end at 561, the one k-point (¼, ¼, ¼) and 0.01 eV of Gaussian smearing. A learned potential proposed each route, and r²SCAN and HSE06 each relaxed its ends and its elastic band, unless a member's note says otherwise. The other hybrids are single points on HSE06's path, and the other functionals on r²SCAN's. Each member has its own lowest route, so the partner atoms can differ, as well as what the series changes. A route has a start and an end. Each is this route's own local minimum, with the reactants or the products side by side, and their lowest form can lie well under it. Against 10 measured activation energies of H₂'s reaction with dangling bonds and of the H's loss, with zero-point terms, HSE06 was 0.35 eV off on average (16% of their size). That missed our marks, but beat predicting no change between like cases. The others' mean misses were: HISS 0.36 eV (17%), r²SCAN 0.39 eV (18%). At the Si and Ge of a channel, its barriers counted from H₂ in the gas were on average 0.33 eV too low (21%), and its energies to free an H atom 0.48 eV too high (18%). Some of the measured barriers count from H₂ dissolved in the oxide, which could move that first error by 0.1 eV (6%) either way. Those are all in Si, SiGe, SiC or SiO₂, and no other material's, passivant's or step's energy was checked."], "members": [{"member": "a dangling bond on N, backed by two Si, at H170, 4.6 Å into the amorphous Si₂N₂O from interface 1, Si(001) under Si₂N₂O", "HSE06": 2.8, "HISS": 3.02, "r²SCAN": 2.74, "RPBE": 2.56}, {"member": "a dangling bond on Si, backed by three Si, at H120, 1.0 Å into the Si from interface 2, Si(001) under Si₂N₂O", "HSE06": 2.6, "HISS": 2.83, "r²SCAN": 2.68, "RPBE": 2.47}, {"member": "a dangling bond on Si, backed by two N and one O, at H176, 3.4 Å into the amorphous Si₂N₂O from interface 2, Si(001) under Si₂N₂O"}]}]}